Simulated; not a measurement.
{"formula": "Ba4ScNb3O12", "space_group": "Im-3m", "property": "magnetic moments under pressure", "method": {"name": "r²SCAN, from cells of slightly less and more volume with the shape and atoms relaxed, at 0 K", "program": "dft", "known_error": "In our tests of r²SCAN on three strongly magnetic metals, the net moment's fall with pressure was within 12% of the measured one in two of them, but three times too small in YFe₂, and in 29 crystals whose d ln m/d ln V was 1 or more, another meta-GGA found no magnetic order in half, and typically differed by a factor of two in the rest."}, "notes": ["The remaining notes are on the crystal's structure and ground state.", "Without a U, r²SCAN can turn an insulating oxide or halide with moments into a metal.", "r²SCAN can give a metal moments that are too large, or that the real one lacks, and can choose the wrong order."], "caution": "The crystal's structure or ground state is in some doubt; see the notes after the results.", "structure": {"cell": {"a": 8.22}, "sites": [["Ba", "8c", 0.25, 0.25, 0.25], ["Sc", "2a", 0, 0, 0], ["Nb", "6b", 0, 0.5, 0.5], ["O", "12d", 0.25, 0, 0.5], ["O", "12e", 0.2571, 0, 0]], "relaxed_in": "r²SCAN", "starting_structure": "a calculated one from the Alexandria database"}, "values": {"log_moment_slope_with_log_volume": null, "hydrostatic_bulk_modulus_GPa": 170}, "ground_state": {"method": "r²SCAN", "program": "dft", "energy_above_hull_meV_per_atom": 12, "magnetic_order": "ferromagnetic", "kind_of_order_is_decided_in_this_method": false}, "notes_on_the_results": {"notes": ["With 2% less and more volume (steps of 0.02 in ln V), and the shape and atoms relaxed, in the same magnetic order, the pressure changes by +3.54 and −3.25 GPa, which is a bulk modulus of 170 GPa.", "The moments are too weak for a slope, at 0.034 μB per atom. From the squeezed cell to the stretched one, the integral of the spin density's size is 0.014, 0.034 and 0.040 μB per atom.", "The remaining notes are on the crystal's structure and ground state.", "The magnetic order is undecided, since the lowest states are too close to rank with confidence.", "The ground state's Fermi level lies about 0.7 eV above a gap of about 2.8 eV, with 2 electrons between them for every 20 atoms."]}, "run_times": {"this_property": ["r²SCAN relaxation in a fixed cell, 4 runs (20 atoms, 7×7×7 k-mesh, spin-polarised): from 17 s to 23 s (both of those: 3 steps) on 16 vCPUs (AMD EPYC), summing to 77 s."]}}